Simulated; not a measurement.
{"formula": "AgZnInSe3", "space_group": "Cm", "property": "point defect", "of": {"defect": "Mg on In's site"}, "method": {"name": "r²SCAN+rVV10 supercell at one k-point, searched from several starting structures in PBEsol, corrected for its size, and set against HSE06's band edges", "program": "VASP 6.6.1, with our DFT code for the band edges and the permittivity, and pydefect 0.10.1 for the correction", "known_error": "Twenty-four acceptors' levels were 0.26 eV from measured ones on average, and mostly too deep; formation energies were 0.5 eV off for Schottky and Frenkel pairs, nearly all in halides, and a like calculation of neutral oxygen vacancies was 0.8 eV off."}, "notes": ["Charges from +1 to −1 were calculated, in a supercell of 48 atoms whose images lie 10.2 Å apart. There, at one mean-value k-point, away from Γ, VASP relaxed eight defect structures with PBEsol, and then, with r²SCAN+rVV10, the best at each charge that the defect held. A relaxation stops, often at its first step in the second functional, once it is predicted to gain under 4 meV more in the first or 8 meV in the second, and that gain is counted. One that runs out of steps may have up to 50 meV left. The size correction (after Kumagai and Oba) uses a static permittivity of 9.7 to 10.5 by axis, from our DFT code's perturbation theory with r²SCAN. That functional gives this crystal a direct gap of only 0.42 eV, so the permittivity is a rough one, from a coarse k-mesh that avoids the points of high symmetry.", "Only the nearest neighbours are listed, so longer bonds may be left out.", "The remaining notes are on the crystal's structure and ground state.", "r²SCAN+rVV10 puts Cu's and Ag's filled d levels too high, so such a compound's gap is typically 0.6 to 1.1 eV too narrow, and can close."], "caution": "Some of these results are doubtful; see the notes after them.", "structure": {"cell": {"a": 13.861, "b": 4.132, "c": 5.985, "beta": 115.6}, "sites": [["Ag", "2a", 0, 0, 0], ["Zn", "2a", 0.3405, 0, 0.3465], ["In", "2a", 0.6696, 0, 0.6629], ["Se", "2a", 0.1792, 0, 0.9424], ["Se", "2a", 0.496, 0, 0.2661], ["Se", "2a", 0.8344, 0, 0.5642]], "relaxed_in": "r²SCAN+rVV10", "starting_structure": "a calculated one, made by putting other elements into a structure from the Materials Project or the Crystallography Open Database and relaxing it with the learned potential PET-OMat"}, "values": {"host_band_gap_eV": 0.95, "stable_charges": [0, -1], "further_charges_may_be_stable": true, "transition_levels": [{"charges": "0/-1", "above_valence_band_eV": null, "below_conduction_band_eV": null}], "formation_energy_with_fermi_level_at_valence_band_top_eV": {"0": null, "-1": 0.75}, "formation_energy_with_fermi_level_in_mid_gap_eV": 0.28, "growth_for_these_energies": {"favours_the_defect": "most", "chemical_potentials_from_elements_at_0_K_eV": {"Mg": -2.88, "In": -1.71}, "in_equilibrium_with": ["the phases into which the crystal would decompose, in its place", "solid AgInSe₂ from the Materials Project", "solid Ag₂Se from the Materials Project", "solid MgSe from the Materials Project", "solid MgSe₂ from the Materials Project"]}}, "ground_state": {"method": "r²SCAN+rVV10", "program": "our DFT code", "energy_above_hull_meV_per_atom": 18, "magnetic_order": "none"}, "notes_on_the_results": {"notes": ["Aligned by the mean electrostatic potential, HSE06's valence-band top lies 0.36 eV below r²SCAN+rVV10's, and its conduction-band bottom 0.24 eV above r²SCAN+rVV10's, whose gap is 0.35 eV with the supercell's settings. Unless it is said below, a deep level stays put while those edges move, so its depth changes by that edge's shift.", "The level (0/−1) isn't settled: at a charge of 0, the search for a trapped hole found only one that has at most a quarter of its orbital on any one atom, and whose depth this method can't give. It isn't known whether the defect can turn positive.", "At a charge of −1, it has 4 Se at 2.50 to 2.58 Å, where In had 4 Se at 2.55 to 2.63 Å.", "These energies put the crystal 18 meV per atom above its competing phases of other formulas, which is within the functional's error, so it is taken as level with them, which narrows the chemical potentials' range or fixes them.", "These further numbers aren't settled. By r²SCAN+rVV10's own states, at +1, 0 and −1, (0/−1) lies 0.18 eV inside the valence band. A carrier in a wide orbital is counted from its band edge there, and moves with it from r²SCAN to HSE06. The energy of a hole in a wide orbital depends on the cell. At its one k-point, the perfect crystal's highest filled level lies 0.37 eV below the valence-band top. At a charge of 0 the search for a trapped hole found one that is bound by 0.19 eV, but only 21% of it lies on its leading atom. The distortion that traps the hole costs 0.12 eV, so that its light would peak at 0.64 eV.", "These numbers aren't settled, and are only for information. With the Fermi level at the valence-band top, the formation energy came out at 0.64 eV or less at a charge of 0. A bound isn't a run's energy, but that of the next charge with a weakly bound carrier added.", "With the Fermi level at the valence-band top, the formation energy is 1.43 eV at a charge of +1. By these runs that charge is never stable, and in a larger cell the defect may not keep it.", "With the Fermi level less than 0.20 eV below the conduction-band bottom its energy is below zero, so it would form until it had pushed the Fermi level back."]}, "run_times": {"this_property": ["Our DFT code, r²SCAN single point, 2 runs (6 atoms): 14 s (64 k-points) and 22 s (243 k-points) on 4 vCPUs (AMD EPYC).", "Our DFT code, r²SCAN single point with band energies (6 atoms, 144 k-points, bands at 283 k-points): 15 s on 16 vCPUs (AMD EPYC).", "Our DFT code, r²SCAN single point with band energies, 2 runs (6 atoms): 9 s (135 k-points, bands at 4 k-points) and 14 s (144 k-points, bands at 10 k-points) on 4 vCPUs (AMD EPYC).", "Our DFT code, HSE06 single point with band energies (6 atoms, 135 k-points, bands at 1 k-point): 85 s on 16 vCPUs (AMD EPYC).", "Our DFT code, HSE06 single point (6 atoms, 135 k-points): 72 s on 16 vCPUs (AMD EPYC).", "Our DFT code, r²SCAN DFPT permittivity and Born charges with their ground state (6 atoms, 48 k-points): 2.8 min on 4 vCPUs (AMD EPYC).", "Our DFT code, r²SCAN DFPT Γ-point phonons with their ground state (6 atoms, 48 k-points): 4.2 min on 16 vCPUs (AMD EPYC).", "pydefect, finite-size charge corrections, 14 runs: 2 to 4 s each on 4 vCPUs (AMD EPYC), summing to 34 s.", "Its runs, timed or not, include those on the perfect crystal, and any on an element, but not those behind its hull of competing phases."]}}